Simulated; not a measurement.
{"formula": "BiIrO4", "space_group": "C2/c", "property": "electronic permittivity and Born charges", "method": {"name": "HSE06 perturbation theory, with the ions held, on the structure from r²SCAN, in its magnetic order and averaged over that order's domains", "program": "dft", "known_error": "In our tests of HSE06 on 15 magnetic insulators, beside four in which it gave no value or didn't finish, the electronic permittivity was typically 6% from the measured one, and no crystal's mean error was much over 10%, except in two compounds of Eu, whose values were 20 and 51% too high, but no tested crystal had a moment on a 4d or 5d metal."}, "notes": ["HSE06, or a U, can also open a gap in a crystal that is really a metal, and an insulator's response then doesn't apply to it.", "The indices and the reflectance, at normal incidence, hold well below the gap and above the vibrations, and the polarisability is by Clausius and Mossotti's relation. A single permittivity is a mean over directions, and the single index and the reflectance follow from the mean electronic permittivity. The principal indices are listed lowest first, and the birefringence is their spread.", "Tensors have x along a and y in the plane of a and b, and a Born tensor is that of the atom at its site's listed position, with a row for each direction of the field. An element's sites are numbered in the structure's order.", "The structure's stability wasn't tested in HSE06.", "The remaining notes are on the crystal's structure and ground state.", "Without a U, r²SCAN can turn an insulating oxide or halide with moments into a metal.", "The magnetic orders were compared without spin–orbit coupling, which is strong on Ir, and can change which is lowest.", "r²SCAN can give a metal moments that are too large, or that the real one lacks, and can choose the wrong order."], "caution": "Some of these results are doubtful; see the notes after them.", "values": {"electronic_permittivity": 15.9, "refractive_index": 3.99, "principal_refractive_indices": [3.538, 4.019, 4.371], "birefringence": 0.833, "reflectance_below_the_gap": 0.359, "electronic_polarisability_Å3_per_formula_unit": 14.7, "electronic_permittivity_tensor": [[13.1, 0, -1.9], [0, 16.1, 0], [-1.9, 0, 18.5]], "born_charges_e": [{"site": "Bi", "mean": 5.27, "tensor": [[6.34, 0, -0.27], [0, 4.87, 0], [0.48, 0, 4.61]]}, {"site": "Ir", "mean": 7.62, "tensor": [[6.98, 0.18, -0.47], [1.4, 7.48, 3.18], [0.32, 1.14, 8.39]]}, {"site": "O1", "mean": -2.83, "tensor": [[-4.6, 0.91, 0.11], [1.07, -2.18, 0.31], [-0.16, 0.87, -1.71]]}, {"site": "O2", "mean": -3.61, "tensor": [[-2.06, 0.48, 0.25], [-0.17, -3.99, -1.81], [-0.24, -2.35, -4.79]]}]}, "structure": {"cell": {"a": 11.894, "b": 4.845, "c": 5.355, "beta": 106.62}, "sites": [["Bi", "4e", 0, 0.2502, 0.25], ["Ir", "4c", 0.25, 0.25, 0], ["O", "8f", 0.0962, 0.4065, 0.9656], ["O", "8f", 0.1874, 0.05, 0.6735]], "relaxed_in": "r²SCAN", "starting_structure": "a calculated one from the Open Quantum Materials Database"}, "ground_state": {"method": "r²SCAN", "program": "dft", "energy_above_hull_meV_per_atom": 7, "magnetic_order": "antiferromagnetic"}, "notes_on_the_results": {"notes": ["Those differ slightly, which adds to the error of any difference between the runs, and can by itself fail a check.", "The field's first k-mesh was too coarse, so HSE06's response is from a finer one.", "The crystal has no gap in r²SCAN, and a separate run found one of 0.41 eV in HSE06. Spin–orbit coupling, which is left out, may narrow or close this gap. In our tests on 266 insulators with bismuth, it took 0.45 eV off the gap in the median, and up to 1.7.", "Where the gap without exact exchange is narrow or closed, as it is here, HSE06's electronic permittivity can be far off. In our test on PbS, as HSE06 relaxed it, it was 24% too low."]}, "run_times": {"this_property": ["HSE06 single point (24 atoms, 30 k-points, spin-polarised): 79 s on 16 vCPUs (AMD EPYC).", "HSE06 DFPT permittivity and Born charges with their ground state (24 atoms, 30 k-points, spin-polarised): 79 min on 32 vCPUs (AMD EPYC).", "PBEsol+U single point, 12 runs (24 atoms, spin-polarised): from 12 s (24 k-points, light settings) to 33 s (30 k-points) on 4 vCPUs (AMD EPYC), summing to 4.1 min.", "PBEsol+U single point (24 atoms, 320 k-points, spin-polarised): 40 s on 16 vCPUs (AMD EPYC).", "PBEsol+U search for the lowest filling of the orbitals, 2 runs (24 atoms, 12 k-points, spin-polarised, light settings): 12 to 42 s each on 4 vCPUs (AMD EPYC).", "PBEsol+U single point with band energies, 3 runs (24 atoms, 320 k-points, spin-polarised): from 44 s (bands at 15 k-points) to 1.9 min (bands at 225 k-points) on 16 vCPUs (AMD EPYC), summing to 3.4 min.", "HSE06 DFPT permittivity and Born charges with their ground state (24 atoms, 108 k-points, further k-points of its own for the field's response, spin-polarised): 88 min on 32 vCPUs (AMD EPYC).", "Together these used 91 vCPU-hours."]}}